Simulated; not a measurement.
{"formula": "PaFe3B", "space_group": "Pm-3m", "property": "relaxed structure and formation energy", "method": {"name": "r²SCAN", "program": "dft", "known_error": "On compounds of Pa to Cm in our tests, with or without rVV10, it missed over 50 measured formation enthalpies by 0.07 to 0.08 eV per atom and 147 volumes by 2.2% on average. Its competing phases and elements may have used any of our builds. Put on one zero, their energies agreed within 0.13 meV per atom in nine of ten, but about one magnetic run in fifty ended in another state."}, "notes": ["A learned potential took the relaxation's first steps, and DFT finished it. No distortion of lower symmetry was looked for, except any that an order of spins or orbitals brings, so the crystal may be unstable against one.", "The values with spin–orbit coupling rest on a further run, with no atom moved and the spins started along c. All the others leave it out. With Pa to Cm we haven't tested the coupling's effect on the formation energy against measurement, and it can differ much between functionals and between programs.", "The hull is built from a list of measured and predicted phases of these elements, in the same method. Most of those were relaxed by a learned potential and then loosely by DFT, which in a few left the potential's cell as it was.", "In our tests the cohesive energies of 22 transition metals missed by 0.4 eV per atom on average, and a compound carries its elements' errors in proportion.", "In our tests the cohesive energies of Th to Cm missed by up to 1 eV per atom.", "The states at the Fermi level are averaged over about 0.1 eV.", "Our list of phases has no other structure of this formula, so none was compared.", "Few compounds of Pa have been made, so a missing competing phase is likelier than usual.", "r²SCAN puts the magnetic metals Cr, Fe and Co too low in energy beside many of their compounds, so one that has been made can seem unstable, most of all where that element is among its competing phases. In our tests, the formation energies of CoSb, Co₂P, Zr₂Co, HfCo₂, FeGe, FeSi and Cr₃Si lay about 0.1 to 0.2 eV per atom above measured ones, but those of Pt's alloys with Cr or Fe (CrPt₃, FePt, FePt₃ and Fe₃Pt) lay about as far below.", "A partly filled 5f shell has several states in r²SCAN, and a calculation can end in one that is up to 0.1 eV per atom above the lowest, with another gap and another ranking of the magnetic orders. In our tests, r²SCAN's volumes for metals with moments on uranium, plutonium or americium ran from 6% too small to 15% too large.", "Protactinium has no stable isotope, so this crystal is radioactive.", "r²SCAN can give a metal moments that are too large, or that the real one lacks, and can choose the wrong order."], "caution": "Some of these results are doubtful; see the notes after them.", "values": {"formation_energy_eV_per_atom": -0.086, "energy_above_hull_meV_per_atom": 127, "cohesive_energy_eV_per_atom": 5.4, "band_gap_eV": 0.0, "states_at_fermi_level_per_eV_per_atom": 0.28, "unenhanced_sommerfeld_coefficient_mJ_per_K2_per_mol_of_atoms": 0.66, "density_g_per_cm3": 11.03, "volume_Å3_per_atom": 12.33, "magnetic_order": "ferrimagnetic", "kind_of_order_is_decided_in_this_method": true, "net_moment_μB_per_formula_unit": 1.92, "formation_energy_with_spin_orbit_eV_per_atom": -0.116, "band_gap_with_spin_orbit_eV": 0.0, "states_at_fermi_level_with_spin_orbit_per_eV_per_atom": 0.29, "dimensions_of_bonding": 3, "is_polar": false, "nearest_neighbours_Å": {"Fe–B": 1.98, "Pa–Fe": 2.79}, "neighbours": {"Pa": "12 Fe at 2.79 Å [cuboctahedron]", "Fe": "2 B at 1.98 Å (180° apart), 4 Pa at 2.79 Å and 8 Fe at 2.79 Å", "B": "6 Fe at 1.98 Å [BFe₆ octahedron]"}, "shortest_distances_of_other_pairs_Å": {"Pa–Pa": 3.95}, "lowest_mixture_of_other_formulas": [{"formula": "Fe", "share_of_atoms": 0.4}, {"formula": "PaB2", "space_group": "P6/mmm", "share_of_atoms": 0.3, "formation_energy_eV_per_atom": -0.692, "structure_is_by_analogy": true}, {"formula": "PaFe2", "space_group": "P6_3/mmc", "share_of_atoms": 0.3, "formation_energy_eV_per_atom": -0.02, "structure_is_by_analogy": true}], "energy_above_that_mixture_meV_per_atom": 127}, "structure": {"cell": {"a": 3.95}, "sites": [["Pa", "1a", 0, 0, 0], ["Fe", "3c", 0, 0.5, 0.5], ["B", "1b", 0.5, 0.5, 0.5]], "relaxed_in": "r²SCAN", "before_relaxation": {"source": "a calculated one from the Open Quantum Materials Database", "space_group": "Pm-3m", "cell": {"a": 3.959}, "sites": [["Pa", "1a", 0, 0, 0], ["Fe", "3c", 0, 0.5, 0.5], ["B", "1b", 0.5, 0.5, 0.5]]}}, "notes_on_the_results": {"notes": ["The formation energy is relative to tetragonal Pa, ferromagnetic bcc Fe and α-rhombohedral B.", "The moments on protactinium are the spins alone, without the orbital moment, which opposes the spin and is usually as large or larger. The real moments on protactinium, and their order, may be quite different, and in many such metals they vanish.", "Its electrons could fill whole bands, but these overlap the next by at least 1.40 eV. DFT can miss strong correlation in the 5f bands of protactinium, so the real states at the Fermi level may be quite different."]}, "run_times": {"relaxation_and_ground_state": ["The learned potential PET-OMat, first guess at the structure, which DFT may not use (5 atoms): 11 s on 4 vCPUs (AMD EPYC).", "r²SCAN single point, 3 runs (5 atoms, spin-polarised): from 8 s (128 k-points) to 14 s (500 k-points, light settings) on 4 vCPUs (Intel Xeon), summing to 35 s.", "r²SCAN relaxation (5 atoms, 686 k-points, spin-polarised, 5 steps): 15 s on 4 vCPUs (Intel Xeon).", "r²SCAN relaxation (5 atoms, 9×9×9 k-mesh, spin-polarised, 7 steps): 10 s on 16 vCPUs (Intel Xeon).", "r²SCAN single point, 18 runs: from 4 s (5 atoms, 500 k-points, light settings) to 32 s (10 atoms, 432 k-points, spin-polarised, light settings) on 4 vCPUs (Intel Xeon), summing to 4.5 min.", "r²SCAN single point with band energies (5 atoms, 1,458 k-points, bands at 140 k-points, spin-polarised): 20 s on 4 vCPUs (Intel Xeon).", "r²SCAN single point with density of states (5 atoms, 500 k-points, 4,000-point k-mesh for the density of states, spin-polarised): 10 s on 4 vCPUs (Intel Xeon).", "r²SCAN+SOC single point with density of states (5 atoms, 500 k-points, 4,000-point k-mesh for the density of states): 28 s on 16 vCPUs (Intel Xeon).", "Together these used 34 vCPU-minutes."]}}